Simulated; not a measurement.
{"formula": "C10H6N6O3", "space_group": "P-1", "property": "band gap", "method": {"name": "HSE06, without phonons or spin–orbit coupling, but for the values that name the coupling", "program": "dft", "known_error": ""}, "notes": ["HSE06's band edges were sought on its k-mesh, at points where the ground state's bands lie at or near their edges, and where its own levels pointed to a narrower gap. So a place that symmetry doesn't fix is usually taken from those bands, and is only rough.", "Coordinates of k are in the reciprocal axes of the conventional cell."], "structure": {"cell": {"a": 5.549, "b": 5.42, "c": 17.354, "alpha": 89.04, "beta": 93.35, "gamma": 90.47}, "sites": [["C", "2i", 0.0352, 0.4897, 0.1744], ["C", "2i", 0.1081, 0.4687, 0.0997], ["C", "2i", 0.1519, 0.6524, 0.2254], ["C", "2i", 0.2197, 0.452, 0.5844], ["C", "2i", 0.2943, 0.6165, 0.0747], ["C", "2i", 0.3378, 0.8011, 0.2011], ["C", "2i", 0.3574, 0.1265, 0.3], ["C", "2i", 0.406, 0.7839, 0.1249], ["C", "2i", 0.4472, 0.7566, 0.6635], ["C", "2i", 0.4519, 0.5444, 0.6122], ["H", "2i", 0.0202, 0.3373, 0.0608], ["H", "2i", 0.0442, 0.5225, 0.5967], ["H", "2i", 0.1112, 0.6241, 0.8064], ["H", "2i", 0.1039, 0.6621, 0.2848], ["H", "2i", 0.1648, 0.1483, 0.3031], ["H", "2i", 0.3493, 0.6098, 0.0161], ["O", "2i", 0.2922, 0.1278, 0.9569], ["O", "2i", 0.3542, 0.5487, 0.403], ["O", "2i", 0.4078, 0.8359, 0.8841], ["N", "2i", 0.2225, 0.2573, 0.541], ["N", "2i", 0.2391, 0.0908, 0.5041], ["N", "2i", 0.2418, 0.8605, 0.6873], ["N", "2i", 0.2982, 0.0308, 0.7367], ["N", "2i", 0.4165, 0.0487, 0.9069], ["N", "2i", 0.4568, 0.961, 0.2548]], "relaxed_in": "r²SCAN+rVV10", "starting_structure": "a measured one from the Crystallography Open Database"}, "values": {"band_gap_eV": 3.1, "gap_type": "indirect", "valence_top_at": "zone-boundary point k = (0, 0.5, 0)", "conduction_bottom_at": "near k = (0.47, 0.44, −0.51)", "least_direct_gap_eV": 3.2, "least_direct_gap_at": "near k = (−0.17, 0.5, 0.5)", "band_gap_with_spin_orbit_eV": 3.1}, "ground_state": {"method": "r²SCAN+rVV10", "program": "dft", "energy_above_hull_meV_per_atom": 475, "band_gap_eV": 2.23, "magnetic_order": "none"}, "notes_on_the_results": {"notes": ["Spin–orbit coupling doesn't change the gap in r²SCAN on this structure, and so is taken not to change HSE06's.", "The remaining notes are on the crystal's structure and ground state.", "Its volume ends 9% smaller than in the measured structure from which it began. The calculation leaves out thermal and zero-point expansion."]}, "run_times": {"this_property": ["HSE06 single point with band energies (50 atoms, 18 k-points, bands at 7 k-points): 44 s on 32 vCPUs (Intel Xeon).", "r²SCAN single point, 2 runs (50 atoms): 11 s (18 k-points) and 33 s (84 k-points) on 16 vCPUs (Intel Xeon).", "r²SCAN single point with band energies, 3 runs (50 atoms, 18 k-points): from 17 s (bands at 30 k-points) to 34 s (bands at 76 k-points) on 16 vCPUs (Intel Xeon), summing to 75 s.", "r²SCAN+SOC single point with band energies (50 atoms, 18 k-points, with a search for the band edges over many further k-points): 42 s on 16 vCPUs (Intel Xeon).", "Together these used 66 vCPU-minutes.", "Of these, the runs added for a study of the band edges with spin–orbit coupling (methods run: r²SCAN, r²SCAN+SOC) used 43 vCPU-minutes.", "A calculation may also rest on runs that weren't added for it."]}}